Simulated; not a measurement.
{"fragment": "CHCC(CH)CHC", "formula": "C6H3", "face": "Ru(10-15)", "about": "Part of a network of reactions for the thermal atomic layer deposition of Ru on itself. The slab was cut from the crystal at rev-vdW-DF2's lattice (a = 2.711, c = 4.276 Å), and is 7.2 Å thick, with its lowest 50% of atoms held. It has narrow (0001) terraces, between steps of both close-packed sorts. In rev-vdW-DF2's tests of this slab with Cl, CO and an adatom, a finer k-mesh than the energies' moved an energy of adsorption by up to 0.01 eV (0.6%), a wider cell (where the site was the same) by 0.01 eV (0.6%), and more held layers by 0.13 eV (7.0%), where the percentages are of those energies' mean size.", "method": "Plane-wave PAW DFT. rev-vdW-DF2 made the structures and vibrations, from starts that learned potentials proposed, and r²SCAN+rVV10, optB88-vdW and RPBE are single points on those structures. optB88-vdW is close kin to rev-vdW-DF2, so their agreement shows little, and RPBE has no dispersion, so it binds large fragments too weakly. A star marks what is adsorbed. Each fragment is alone in its cell on a clean face, where a film that grows is crowded and rough. Energies are electronic, with no zero-point energy unless they say so. The slab is Ru80, with its lowest 40 atoms held, in a cell of 1.35 nm² by 22.5 Å, with a dipole correction. Its k-mesh is 2×2 shifted for structures and 3×3 for energies, which are extrapolated from a Gaussian smearing of 0.2 eV. Each energy had a search for lower electronic states. rev-vdW-DF2's also tested for a magnet, and the other methods have spin only where it found one. Free molecules and solids were relaxed in rev-vdW-DF2 too, in cells and meshes of their own, and each method has one cutoff for them and the slab. Atoms count as bonded within 1.22 times the sum of their covalent radii plus 0.1 Å, and hollows of different stacking aren't told apart. Wavenumbers are with the slab held still, so by the reduced mass the stretch of a bond to one of its atoms is too low, by up to about half where that atom is much the lighter.", "search": "The learned potential PET-MAD relaxed 112 starts, which were made by docking it at random sites. It then tried 96 changes to the lowest. Another learned potential relaxed 144 more starts. DFT relaxed 5 of the proposed structures.", "known_errors": ["Against 9 binding energies of H, O and small molecules on Ru, Rh and Ir, derived from measurements, the mean absolute error was 0.33 eV (29% of the mean size) in rev-vdW-DF2, 0.49 (43%) in r²SCAN+rVV10, 0.33 (29%) in optB88-vdW and 0.29 (25%) in RPBE. In rev-vdW-DF2, all of them were too strong. RPBE's error is mostly that of NH₃ and two alkanes, which it binds too weakly or not at all. In rev-vdW-DF2, 7 differences between them of over 0.2 eV (0.61 on average) were 25% off, and 100% had the right sign. So rev-vdW-DF2 missed our pass mark (0.2 eV and 25%, with differences under 50% off and 85% right in sign). Trends between faces are barely tested. No measured case had a halogen, a precursor or a large ligand, or was on Mo or a compound.", "A random 75 early fragments were searched again, about three times as hard and from another seed. In rev-vdW-DF2 that found a state over 0.1 eV lower (3% of a mean formation energy) in 6 of them, by at most 0.8 eV. The larger ones among them had had about 50 to 65 starts on PET-MAD, where later ones have 112."], "first_starts_that_became_something_else_on_PET-MAD": {"CHCCHCCHC*": 2, "CHCCHC* + CHC*": 1, "CHCC(C)CHC* + H*": 1}, "formation_energy_eV": {"reaction": "6 CH4(g) → CHCC(CH)CHC* + 10.5 H2(g)", "rev-vdW-DF2": 5.77, "r²SCAN+rVV10": 6.47, "optB88-vdW": 6.09, "RPBE": 8.13, "range": "2.36 eV, 36% of their mean size (0.70 eV without RPBE)", "signs": "agree"}, "in_rev-vdW-DF2": {"bonded": "C to 3 Ru (×3); C to 1 Ru (×2); C to 2 Ru", "bonds_to_the_slab_Å": {"C1–Ru(s)": [2.03, 2.04, 2.08], "C2–Ru(s)": [2.25], "C4–Ru(s)": [2.17], "C5–Ru(s)": [2.06, 2.18], "C7–Ru(s)": [2.08, 2.15, 2.28], "C8–Ru(s)": [2.12, 2.2, 2.22]}, "own_bonds_Å": {"C1–C2": 1.47, "C2–H3": 1.1, "C2–C4": 1.48, "C4–C5": 1.45, "C5–H6": 1.1, "C4–C7": 1.48, "C7–C8": 1.43, "C8–H9": 1.1}, "bader_charge_e": -1.53, "bader_charges_e": {"C1": -0.49, "C2": -0.11, "H3": 0.06, "C4": -0.05, "C5": -0.35, "H6": 0.06, "C7": -0.36, "C8": -0.38, "H9": 0.08}, "work_function_eV": {"clean": 4.87, "with_it": 4.61}, "d_band_centre_of_the_bonded_atoms_when_clean_eV": -1.48, "largest_move_of_a_slab_atom_Å": 0.18, "wavenumbers_cm-1": "231 266 280 306 347 378 432 448 489 495 557 591 624 630 754 766 780 975 1004 1056 1082 1150 1211 1256 2981 3005 3012", "poses_and_their_eV_above_it_on_the_structures_mesh": [["C to 3 Ru; C to 1 Ru; C to 2 Ru (×3)", -0.03], ["C to 3 Ru (×3); C to 1 Ru (×2); C to 2 Ru", 0.0], ["C to 3 Ru; C to 1 Ru; C to 2 Ru (×3)", 0.04], ["C to 3 Ru; C to 1 Ru (×2); C to 2 Ru (×3)", 0.2], ["C to 3 Ru; C to 1 Ru (×2); C to 2 Ru (×3)", 0.27]], "structure_Å": "C1 0.00 0.00 0.00; C2 0.71 0.68 1.09; H3 1.03 0.16 2.00; C4 0.63 2.15 1.06; C5 1.73 3.01 1.48; H6 2.20 2.94 2.46; C7 -0.41 2.77 0.20; C8 -1.13 3.97 0.48; H9 -1.02 4.41 1.48; Ru(s) 0.18 1.39 -1.53; Ru(s) 0.49 -1.35 -1.44; Ru(s) -1.93 -0.25 -0.63; Ru(s) 2.42 1.60 -0.04; Ru(s) 2.29 4.26 -0.05; Ru(s) -0.07 4.11 -1.44; Ru(s) -2.29 2.44 -0.64; Ru(s) -2.46 5.14 -0.69"}, "run_times": ["a search for a fragment's poses with the learned potential PET-MAD (89 atoms): 690 s on 16 vCPUs (AMD EPYC).", "relaxations with a learned potential, and not DFT (89 atoms): 27 s on one shared H100.", "rev-vdW-DF2 relaxation of a slab, 6 runs (80 to 89 atoms): 45 to 275 s each on 16 vCPUs (AMD EPYC, Intel Xeon).", "rev-vdW-DF2 single point on a slab, with a search for lower electronic states, 4 runs (80 to 89 atoms): 29 to 1,655 s each on 16 vCPUs (AMD EPYC, Intel Xeon).", "r²SCAN+rVV10 single point on a slab, with a search for lower electronic states, 2 runs (80 to 89 atoms): 156 to 323 s each on 16 vCPUs (AMD EPYC, Intel Xeon).", "optB88-vdW single point on a slab, with a search for lower electronic states, 2 runs (80 to 89 atoms): 54 to 76 s each on 16 vCPUs (AMD EPYC, Intel Xeon).", "RPBE single point on a slab, with a search for lower electronic states, 2 runs (80 to 89 atoms): 37 to 49 s each on 16 vCPUs (AMD EPYC).", "rev-vdW-DF2 force constants of an adsorbate by finite differences in the DFT code, 2 runs (89 atoms): 591 to 2,142 s each on 16 vCPUs (AMD EPYC, Intel Xeon)."]}